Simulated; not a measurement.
{"formula": "La8Sn5Te", "space_group": "I-4", "property": "magnetic ordering temperature, exchange couplings and magnons", "method": {"name": "r²SCAN linear response, with a classical Monte Carlo", "program": "The DFT code and UppASD 6.0.2"}, "notes": ["The spins are turned slightly, with all the electrons free to relax, and the energy is mapped on E = −Σ J e·e over pairs of unit vectors, so a positive J favours parallel spins.", "The Curie–Weiss temperature is much rougher than an ordering temperature, and can have the wrong sign where couplings compete.", "A coupling's neighbours are the number of such pairs that an atom of its first site has, on average.", "An element's sites are numbered as they come in the structure.", "The values leave out spin–orbit coupling."], "caution": "Some of these results are doubtful; see the notes after them.", "values": {"curie_temperature_K": 45, "mean_field_temperature_K": 51, "curie_weiss_temperature_K": 51, "model_keeps_the_order": true, "magnon_bandwidth_meV": 191, "mean_spins_with_what_they_induce_μB": {"La1": 0.15, "La2": 0.2}, "chief_couplings": [{"pair": "La1–La2", "distance_Å": 3.75, "neighbours": 1, "J_meV": 0.89}, {"pair": "La1–La2", "distance_Å": 3.83, "neighbours": 1, "J_meV": 1.17}, {"pair": "La1–La2", "distance_Å": 4.19, "neighbours": 1, "J_meV": 0.51}, {"pair": "La2–La2", "distance_Å": 3.76, "neighbours": 1, "J_meV": 2.08}, {"pair": "La2–La2", "distance_Å": 4.71, "neighbours": 2, "J_meV": 0.61}, {"pair": "La1–La1", "distance_Å": 3.84, "neighbours": 1, "J_meV": 0.77}]}, "structure": {"cell": {"a": 9.813, "c": 9.817}, "sites": [["La", "8g", 0.0709, 0.3178, 0.9407], ["La", "8g", 0.0724, 0.1773, 0.3048], ["Sn", "2a", 0, 0, 0], ["Sn", "8g", 0.1264, 0.2491, 0.6233], ["Te", "2c", 0, 0.5, 0.25]], "relaxed_in": "r²SCAN", "starting_structure": "a calculated one from the Alexandria database"}, "ground_state": {"method": "r²SCAN", "program": "dft", "energy_above_hull_meV_per_atom": 16, "magnetic_order": "ferromagnetic", "kind_of_order_is_decided_in_this_method": false}, "notes_on_the_results": {"notes": ["No d or f shell in it has a moment of over 0.25 μB, so the model takes the atoms with the largest moments for its spins. Such moments needn't act as rigid spins, so its temperatures may be far off.", "In this calculation it is a metal.", "All of one atom's couplings add up to: La1 +10.7, La2 +14.9 meV. The model fades them out between 12 and 24 Å, and each sum is of the faded ones, though the chief couplings are given whole. Couplings that aren't listed change these sums markedly.", "In the model this order is stable against every small turn, so no spiral, canting or other order lies lower.", "Moments this small change their size as they turn, which the model leaves out, so the temperatures may be wrong by a factor of two or more.", "The magnons are from linear spin-wave theory without anisotropy, and the stiffness D of ħω = Dq² is 975 meV Å², the geometric mean of three principal values that run from 920 to 1100. That is an exchange stiffness A of 1.2 pJ/m. But the long waves depend too much on distant couplings for that to be given as a value. The higher magnons would be broadened by the electrons' spin flips. The model holds these small moments at a fixed size, so its magnons may be far off.", "The response is on a k-mesh of 192 points, with a smearing of 0.1 eV.", "A metal's distant couplings converge slowly. In our test on 142 metals of up to 16 atoms, by the force theorem, a k-mesh 1.5 times as fine, with the couplings faded out by 36 Å, changed the mean-field temperature by a median 1%. It changed those stiffnesses and magnon speeds that we would give as values by a median 3%, and one in ten by over 14%, and it reversed the order's stability against small turns in 9 of the metals.", "The remaining notes are on the crystal's structure and ground state.", "The magnetic order is undecided, since the lowest states are too close to rank with confidence. DFT often gives a metal weak moments that the real one lacks, so this one's may not be real."]}, "run_times": {"this_property": ["r²SCAN single point (14 atoms, 32 k-points, spin-polarised, light settings): 59 s on 4 vCPUs (AMD EPYC).", "r²SCAN single point with exchange couplings (14 atoms, 192 k-points, spin-polarised): 18 min on 60 vCPUs (Intel Xeon).", "UppASD, classical Heisenberg Monte Carlo temperature scan with the model's ground state and spin waves (8 spins and 3,816 couplings per cell, supercells of some thousands of spins): 5.5 min on 2 vCPUs (AMD EPYC).", "Together these used 18 vCPU-hours."]}}